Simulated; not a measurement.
{"formula": "Ca2Ga3Si", "space_group": "Pmm2", "property": "electric field gradients and quadrupole couplings", "method": {"name": "r²SCAN", "program": "dft", "known_error": "In our tests on 74 crystals, 83 quadrupole couplings of various elements lay typically 10% from the measured ones, and within 25% four times in five, though small ones can be far off."}, "notes": ["The gradients are for atoms at rest. Vzz is the tensor's principal value of largest size. A coupling is the size of eQVzz/h, for the isotope's tabulated quadrupole moment Q (Stone, IAEA, INDC(NDS)-0833, 2021). A site's number counts its element's sites in the structure's order."], "caution": "Some of these results are doubtful; see the notes after them.", "values": {"sites": {"Ca1": {"Vzz_1e21_V_per_m2": 0.42, "asymmetry": 0.96, "isotope": "43Ca", "quadrupole_coupling_size_MHz": 0.414, "highest_NQR_line_MHz": 0.08}, "Ca2": {"Vzz_1e21_V_per_m2": 0.54, "asymmetry": 0.82, "isotope": "43Ca", "quadrupole_coupling_size_MHz": 0.537, "highest_NQR_line_MHz": 0.107}, "Ga1": {"Vzz_1e21_V_per_m2": -3.02, "asymmetry": 0.67, "Vzz_axis": "along c (towards a neighbouring Ga)", "isotope": "69Ga", "quadrupole_coupling_size_MHz": 12.5, "highest_NQR_line_MHz": 6.69}, "Ga2": {"Vzz_1e21_V_per_m2": 4.87, "asymmetry": 0.41, "Vzz_axis": "along b", "isotope": "69Ga", "quadrupole_coupling_size_MHz": 20.1, "highest_NQR_line_MHz": 10.3}, "Ga3": {"Vzz_1e21_V_per_m2": 5.52, "asymmetry": 0.65, "Vzz_axis": "along b", "isotope": "69Ga", "quadrupole_coupling_size_MHz": 22.8, "highest_NQR_line_MHz": 12.2}, "Si": {"Vzz_1e21_V_per_m2": 0.92, "asymmetry": 0.35}}}, "structure": {"cell": {"a": 4.17, "b": 4.427, "c": 7.211}, "sites": [["Ca", "1a", 0, 0, 0], ["Ca", "1c", 0.5, 0, 0.4946], ["Ga", "1b", 0, 0.5, 0.3318], ["Ga", "1b", 0, 0.5, 0.6665], ["Ga", "1d", 0.5, 0.5, 0.8302], ["Si", "1d", 0.5, 0.5, 0.1612]], "relaxed_in": "r²SCAN", "starting_structure": "a calculated one from the Alexandria database"}, "ground_state": {"method": "r²SCAN", "program": "dft", "energy_above_hull_meV_per_atom": 1, "magnetic_order": "none"}, "notes_on_the_results": {"notes": ["By Löwdin's projections, Ga1's p orbital along the axis of Vzz holds 0.81 electrons, and the two across it 0.84 each on average; Ga2's p orbital along the axis of Vzz holds 0.87 electrons, and the two across it 0.81 each on average; Ga3's p orbital along the axis of Vzz holds 0.87 electrons, and the two across it 0.80 each on average. These counts move charge from anions to cations, so they compare only between sites with like neighbours, and to about 0.03 electron. In our tests an imbalance of under 0.2 electron followed the gradient poorly.", "At Ca1, Ca2 and Si, a coarser mesh of k-points may change the gradient by up to a quarter, or by 0.04 × 10²¹ V/m² where it is small.", "Where the asymmetry is near 1, Vzz's sign and axis say little."]}, "run_times": {"this_property": ["r²SCAN single point with electric field gradients (6 atoms, 2,912 k-points): 28 s on 16 vCPUs (AMD EPYC).", "r²SCAN single point with electric field gradients (6 atoms, 1,452 k-points): 55 s on 4 vCPUs (AMD EPYC).", "r²SCAN single point (6 atoms, 640 k-points): 35 s on 4 vCPUs (AMD EPYC).", "Together these used 13 vCPU-minutes."]}}